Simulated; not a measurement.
{"formula": "MgZrPd2Ga2", "space_group": "P-3m1", "property": "optical response and colour of a metal", "method": {"name": "r²SCAN", "program": "dft", "known_error": "In our tests on 21 metals, its reflectance near 633 nm missed the measured one by 4 percentage points in the median, but by 19 to 28 in copper, TiN and AuAl₂, and in an earlier test by 38 in VN."}, "notes": ["The spectrum is that of independent particles, without local fields or spin–orbit coupling. The free electrons' damping isn't calculated, but taken as 0.1 eV. The transitions between bands are smeared by 0.1 eV, and their lifetimes, which would smooth peaks and dips, are left out.", "A reflectance is a flat surface's at normal incidence, and the colour is that of its mirror reflection in daylight. They and ε are means over polarisations. The film is free-standing and has that mean ε, and the sunlight is AM1.5G. The sphere is far smaller than the wavelength, and a value for a range is a mean over photon energy. The dip is the lowest clear local minimum from 390 to 750 nm, and its place is only rough.", "The lowest plasmon is taken as the first energy at which ε₁ rises through zero with an ε₂ under 2, or under 5 if that zero is sharp. The strongest peak of energy loss can lie far higher. Over 8 eV ε₁ often grazes zero, so the plasmon can be many eV wide, and another zero could have counted. Its energy hasn't been tested against measurement."], "structure": {"cell": {"a": 4.38, "c": 6.085}, "sites": [["Mg", "1a", 0, 0, 0], ["Zr", "1b", 0, 0, 0.5], ["Pd", "2d", "1/3", "2/3", 0.243], ["Ga", "2d", "1/3", "2/3", 0.7512]], "relaxed_in": "r²SCAN", "starting_structure": "a calculated one from the Alexandria database"}, "values": {"unscreened_plasma_energy_of_free_electrons_eV": 5.59, "least_unscreened_plasma_energy_over_polarisations_eV": 5.31, "polarisation_of_plasmon_and_onset": "along c", "lowest_plasmon_eV": 13.63, "interband_onset_eV": null, "reflectance_percent": {"450 nm": 49, "550 nm": 44, "633 nm": 46, "650 nm": 48}, "permittivity_at_633_nm": {"ε1": -0.99, "ε2": 14}, "dip_in_reflectance": {"wavelength_nm": 550, "reflectance_percent": 44}, "interband_ε2": {"0.5 eV": 54, "0.75 eV": 22, "1 eV": 15, "1.25 eV": 10, "1.5 eV": 12, "2 eV": 13, "3 eV": 11, "5 eV": 7.6}, "plasmonic_quality_−ε1/ε2_at_633_nm": 0.07, "colour_CIELAB": {"L*": 73, "a*": 2, "b*": -4, "C*": 5}, "sunlight_absorbed_by_an_opaque_piece_percent": 41, "daylight_through_a_10_nm_film_percent": 31, "width_of_hyperbolic_range_eV": 0.0, "absorption_of_a_small_sphere_in_water_um2_per_um3": {"400 to 700 nm": 17, "700 to 1350 nm": 8.4}, "mean_interband_ε2_from_800_to_2500_nm": 19}, "ground_state": {"method": "r²SCAN", "program": "dft", "energy_above_hull_meV_per_atom": 64, "magnetic_order": "none"}, "notes_on_the_results": {"notes": ["The free electrons' plasma energy is 5.59 eV (5.3 across c and 6.1 along c). The plasmon is given for light polarised along c, where the crystal conducts best. That polarisation's ε₁ first rises through zero at 1.47 eV, but with an ε₂ of 17 that is too damped to count as a plasmon. The lowest zero that is sharp, or has little loss, is the plasmon at 13.63 eV.", "Up to 8 eV, the mean ε₂ of the transitions between bands has a local peak of 15 at 1.8 eV. For light polarised along c, the ε₂ of the transitions between bands is already over 1 at 0.3 eV, the lowest energy that is looked at, so no onset is given. A clear window, in which it stays under 1 just above the plasmon, is looked for only where the plasmon lies under 5 eV.", "At 633 nm, by axis, ε is 0.13 + 8.6i across c and −3.2 + 24i along c. Depending on the polarisation, it reflects 39% across c and 59% along c, a contrast of 20 points.", "Between 0.5 and 5 eV, a small sphere of it in water absorbs with its most prominent peak at 1.92 eV, where its cross-section for each volume is 17 μm² per μm³ and ε is −0.74 + 8.7i for the polarisation that absorbs most. By 5 eV that cross-section has risen further, to 64. The sphere's plasmon needs ε₁ near −3.5 and a small ε₂.", "From 1.96 eV to 4.08 eV, ε₁ is negative for one polarisation and positive for another, and that is the widest of several such stretches. But to count as hyperbolic it has to be larger in size than ε₂ in both, and no such range is 0.05 eV wide. Within that stretch it comes nearest at 2.43 eV, where ε is 5.3 + 11i across c and −10 + 21i along c."]}, "run_times": {"this_property": ["r²SCAN single point with independent-particle optics (6 atoms, 700 k-points, 90 bands, k·p interpolation between the k-points): 61 s on 4 vCPUs (AMD EPYC)."]}}